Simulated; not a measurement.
{"formula": "Y5Zn2Bi", "space_group": "I4/mcm", "property": "plasma frequency and Fermi velocity", "method": {"name": "r²SCAN", "program": "The DFT code and BoltzTraP2 26.3.1", "known_error": "In our tests on 28 metals, its plasma frequencies missed the measured ones by 13% in the median and were mostly too high, most of all in the magnets Fe and FeSn, at 1.7 and 2.6 times the measured."}, "notes": ["BoltzTraP2 interpolated the bands from 330 irreducible k-points. The sums over the Fermi surface are at 300 K, without spin–orbit coupling. The plasma frequency is Drude's, unscreened. All electrons are taken to have one mean free path λ, which isn't calculated. Correlations that make electrons heavier are left out.", "These are the figures of the magnetic order that is given, and can change much with that order."], "caution": "The crystal's structure or ground state is in some doubt; see the notes after the results.", "values": {"plasma_frequency_eV": 1.75, "rms_fermi_velocity_1e5_m_per_s": 2.24, "resistivity_times_mean_free_path_1e-16_ohm_m2": 39.9, "lowest_plasma_frequency_eV": 1.67, "highest_plasma_frequency_eV": 1.89, "resistivity_times_mean_free_path_along_best_axis_1e-16_ohm_m2": 35.9, "resistivity_times_mean_free_path_along_worst_axis_1e-16_ohm_m2": 42.3, "spin_polarisation_of_current_percent": 7}, "structure": {"cell": {"a": 8.147, "c": 12.942}, "sites": [["Y", "4c", 0, 0, 0], ["Y", "16l", 0.1537, 0.6537, 0.1415], ["Zn", "8h", 0.3612, 0.8612, 0], ["Bi", "4a", 0, 0, 0.25]], "relaxed_in": "r²SCAN", "starting_structure": "a calculated one from the Alexandria database"}, "ground_state": {"method": "r²SCAN", "program": "dft", "energy_above_hull_meV_per_atom": 0, "magnetic_order": "ferromagnetic", "kind_of_order_is_decided_in_this_method": false}, "notes_on_the_results": {"notes": ["The plasma frequency is 1.67 eV in the ab plane and 1.89 along c, with a root mean square of 1.75.", "The resistivity times λ is 42.3 × 10⁻¹⁶ Ω m² in the ab plane and 35.9 along c, with a harmonic mean of 39.9.", "The mean plasma frequency is 1.28 eV for the majority spin and 1.19 eV for the minority spin, which add in squares. In these sums the two spins have 0.43 and 0.20 states per eV and atom, with root-mean-square velocities of 1.98 and 2.71 × 10⁵ m/s. With one relaxation time, the current's spin polarisation is 7%, in favour of the majority spin.", "The remaining notes are on the crystal's structure and ground state.", "DFT often gives a metal weak moments that the real one lacks, so this one's may not be real."]}, "run_times": {"this_property": ["r²SCAN single point with band energies, 7 runs (16 atoms, 200 k-points, spin-polarised): from 22 s (bands at 27 k-points) to 1.9 min (bands at 320 k-points) on 16 vCPUs (AMD EPYC), summing to 9.0 min.", "BoltzTraP2, band interpolation and Boltzmann transport, 4 runs (16 atoms, 20 bands): from 4 s (27 irreducible k-points) to 8 s (330 irreducible k-points) on 4 vCPUs, summing to 23 s.", "Together these used 2.4 vCPU-hours."]}}